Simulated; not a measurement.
{"material": "amorphous Sb₄₂Se₅₈", "family": "infrared chalcogenide glasses", "design": {"base": "Se", "second": "Sb", "second_percent": 42, "third": null, "third_percent": 0, "fourth": null, "fourth_percent": 0}, "nominal_atomic_percent": {"Sb": 42.0, "Se": 58.0}, "method": "A learned potential (a NEP) cooled 6 melts of about 100 atoms (starting temperature 1200 K) at 0.7 to 2.1 K/ps, under 0.3 GPa, and another, PET-MAD, annealed them. r²SCAN+rVV10 then relaxed each glass's atoms and volume at 0 K. The melts were cooled under a load, which was chosen to bring six trial glasses near their measured densities. So fast a quench leaves more disorder than a real glass has, and the composition may really crystallise or unmix. VASP then calculated the cells in r²SCAN+rVV10 at one k-point, without spin. A cell counts as relaxed if no force is over 0.15 eV/Å. A learned potential proposes how the ions follow a strain or a field, and directions in which it slides are pinned. That can leave one cell's modulus a fifth too high. The moduli are Voigt's averages, an upper bound. Neighbours are counted within 0.4 Å of the sum of their covalent radii but not across four-membered rings, and their means are over the atoms. The mean bond length averages each kind of bond's median. The formation energy is from the elements' crystals and molecules, whose runs had their own cutoff and k-meshes, with no correction. The electrons' responses are plain r²SCAN's. The spectrum is of independent electrons on a finer mesh, with the empty bands raised by HSE06's shift. Tauc's line is fitted where α is 100,000 to 400,000 per cm. The index is at 1550 nm, from that spectrum alone. The index leaves out the defects' absorption, below the Tauc gap or under 0.25 eV in r²SCAN. A nearly gapless cell's index can be a fifth from the others'.", "check_against_measurements": {"summary": "Against measurements on chalcogenide films and glasses, this method's mean error, and its root-mean-square error in a change, were: density 3% low and 4% (32 cases, and 1 with no value); Young's modulus 14% low and 20% (32 cases); index 7% high and 11% (18 cases); dielectric constant κ 4% high and 24% (8 cases, and 2 with no value); Tauc gap 22% low and 29% (27 cases). Over amorphous materials of all sorts, they were 1% high and 2% for 50 bond lengths, and 1% high and 13% for 53 coordination numbers. Between like materials the Tauc gap did no better than predicting no change. There were too few cases to judge dielectric constant κ. No formation energy or thermal conductivity was compared.", "properties": {"density": {"bar": "met", "least_change_taken_as_resolved": "10%"}, "Young's modulus": {"bar": "missed, with an error in a change of 20%, against a bar of 13% and 44% for predicting no change", "least_change_taken_as_resolved": "22%"}, "refractive index": {"bar": "missed, with an error in a change of 11%, against a bar of 3.5% and 22% for predicting no change", "least_change_taken_as_resolved": "13%"}, "mean bond length": {"bar": "missed, with an error in a change of 2.7% among films, against a bar of 2% and 22% for predicting no change", "least_change_taken_as_resolved": "4%"}, "mean coordination number": {"bar": "missed, with an error in a change of 13% (15% among films), against a bar of 10% and 69% for predicting no change", "least_change_taken_as_resolved": "17%"}}, "failed": {"Tauc gap, between like materials": "an error in a change of 29%, against a bar of 9% and 24% for predicting no change"}}, "remarks": ["Tauc's line is fitted to the cells' mean r²SCAN spectrum of independent electrons, raised by that much, where α is 100,000 to 400,000 cm⁻¹."], "caution": "Some of these results are doubtful; see the notes after them.", "density_g_per_cm3": {"mean": 5.234, "standard_error": 0.022, "cells": 5}, "youngs_modulus_gpa": {"mean": 19.65, "standard_error": 0.694, "cells": 5}, "refractive_index": {"mean": 3.423, "standard_error": 0.043, "cells": 4}, "static_dielectric_constant": {"mean": 28.912, "standard_error": 2.087, "cells": 4}, "tauc_gap_ev": {"mean": 1.296, "standard_error": 0.056, "cells": 4}, "mean_coordination": {"mean": 2.576, "standard_error": 0.022, "cells": 5}, "mean_bond_length_angstrom": {"mean": 2.655, "standard_error": 0.006, "cells": 5}, "formation_energy_ev_per_atom": {"mean": -0.179, "standard_error": 0.004, "cells": 5}, "reuss_lower_bound_on_youngs_modulus_gpa": 17.103, "neighbours": {"Sb": {"Sb": {"number": 0.219, "median_distance_angstrom": 2.966}, "Se": {"number": 2.957, "median_distance_angstrom": 2.643}}, "Se": {"Sb": {"number": 2.141, "median_distance_angstrom": 2.643}}}, "spectrum": {"note": "Near and below the gap it includes the defect states that so fast a quench leaves.", "photon_energy_ev": [0.3, 0.8, 1.3, 1.8, 2.3, 2.8, 3.3, 3.8, 4.3], "epsilon_2": [0.0, 0.207, 1.14, 3.906, 9.31, 13.466, 15.077, 14.649, 13.218]}, "notes_on_the_results": {"remarks": ["3 of the 6 melts showed Bragg peaks at first, and ended amorphous only when cooled again, faster.", "1 of the 6 melts ended with crystallites or stacked layers, and is left out.", "HSE06's highest filled and lowest empty levels at Γ, which may be a defect's, lie 1.27, 0.95, 0.79, 1.43 eV apart in the cells. It puts the six levels on each side of the gap 0.36 eV further apart, on average, than r²SCAN does.", "The cells' own indices are 3.370, 3.495, 3.330, 3.496, and those cells' mean density is 5.248 g/cm³."]}, "run_times": ["melt and quench on a learned NEP in LAMMPS, and an anneal on PET-MAD-S 1.6, 6 runs (100 atoms): 662 to 913 s each on 4 vCPUs (Intel Xeon).", "r²SCAN+rVV10 relaxation in VASP, 5 runs (100 atoms): 986 to 2,058 s each on 16 vCPUs (AMD EPYC, Intel Xeon).", "r²SCAN response to a field in VASP, 4 runs (100 atoms): 1,346 to 2,521 s each on 16 vCPUs (AMD EPYC, Intel Xeon).", "r²SCAN+rVV10 force constants in VASP, 4 runs (100 atoms): 414 to 685 s each on 16 vCPUs (AMD EPYC, Intel Xeon).", "r²SCAN+rVV10 elastic constants in VASP, 5 runs (100 atoms): 738 to 997 s each on 16 vCPUs (AMD EPYC, Intel Xeon).", "HSE06 levels in VASP, 4 runs (100 atoms): 168 to 626 s each on 16 vCPUs (AMD EPYC, Intel Xeon).", "r²SCAN optical spectrum in VASP, 4 runs (100 atoms): 338 to 1,038 s each on 16 vCPUs (AMD EPYC, Intel Xeon)."]}